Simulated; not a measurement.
{"material": "amorphous Sb₃₇Ge₂₃Te₄₀", "family": "selector and phase-change alloys", "design": {"base": "Te", "second": "Sb", "second_percent": 37, "third": "Ge", "third_percent": 23, "fourth": null, "fourth_percent": 0}, "nominal_atomic_percent": {"Ge": 23.0, "Sb": 37.0, "Te": 40.0}, "method": "One cell of this glass, which learned potentials quenched from the melt and DFT then relaxed. One cell's values scatter about the glass's. The melts were cooled under a load, which was chosen to bring six trial glasses near their measured densities. So fast a quench leaves more disorder than a real glass has, and the composition may really crystallise or unmix. VASP then calculated the cells in r²SCAN+rVV10 at one k-point, without spin. A cell counts as relaxed if no force is over 0.15 eV/Å. A learned potential proposes how the ions follow a strain or a field, and directions in which it slides are pinned. That can leave one cell's modulus a fifth too high. The moduli are Voigt's averages, an upper bound. Neighbours are counted within 0.4 Å of the sum of their covalent radii but not across four-membered rings, and their means are over the atoms. The mean bond length averages each kind of bond's median. The formation energy is from the elements' crystals and molecules, whose runs had their own cutoff and k-meshes, with no correction. The electrons' responses are plain r²SCAN's. The spectrum is of independent electrons on a finer mesh, with the empty bands raised by HSE06's shift. Tauc's line is fitted where α is 100,000 to 400,000 per cm. The index is at 1550 nm, from that spectrum alone. The index leaves out the defects' absorption, below the Tauc gap or under 0.25 eV in r²SCAN. A nearly gapless cell's index can be a fifth from the others'.", "check_against_measurements": {"summary": "Against measurements on chalcogenide films and glasses, this method's mean error, and its root-mean-square error in a change, were: density 3% low and 4% (32 cases, and 1 with no value); Young's modulus 14% low and 20% (32 cases); index 7% high and 11% (18 cases); dielectric constant κ 4% high and 24% (8 cases, and 2 with no value); Tauc gap 22% low and 29% (27 cases). Over amorphous materials of all sorts, they were 1% high and 2% for 50 bond lengths, and 1% high and 13% for 53 coordination numbers. Between like materials the Tauc gap did no better than predicting no change. There were too few cases to judge dielectric constant κ. No formation energy or thermal conductivity was compared.", "properties": {"density": {"bar": "met", "least_change_taken_as_resolved": "10%"}, "Young's modulus": {"bar": "missed, with an error in a change of 20%, against a bar of 13% and 44% for predicting no change", "least_change_taken_as_resolved": "22%"}, "refractive index": {"bar": "missed, with an error in a change of 11%, against a bar of 3.5% and 22% for predicting no change", "least_change_taken_as_resolved": "13%"}, "mean bond length": {"bar": "missed, with an error in a change of 2.7% among films, against a bar of 2% and 22% for predicting no change", "least_change_taken_as_resolved": "4%"}, "mean coordination number": {"bar": "missed, with an error in a change of 13% (15% among films), against a bar of 10% and 69% for predicting no change", "least_change_taken_as_resolved": "17%"}}, "failed": {"Tauc gap, between like materials": "an error in a change of 29%, against a bar of 9% and 24% for predicting no change"}}, "atoms_in_the_cell": {"Ge": 23, "Sb": 36, "Te": 39}, "density_g_per_cm3": 5.811, "youngs_modulus_gpa": 27.54, "mean_coordination": 2.918, "mean_bond_length_angstrom": 2.779, "formation_energy_ev_per_atom": 0.067, "refractive_index": 5.367, "bulk_modulus_gpa": 23.173, "shear_modulus_gpa": 10.577, "hse06_gap_between_levels_at_gamma_ev": 0.31, "failures": ["It gave no response to a field. Its gap in r²SCAN is under 0.25 eV, which is too narrow for a finite field."], "structure_from_the_learned_potential": {"cubic_cell_side_angstrom": 14.635, "positions_angstrom": {"Ge": [[11.25, 0.863, 12.193], [9.199, 14.043, 0.599], [9.842, 8.665, 12.425], [14.036, 5.772, 10.159], [8.803, 12.331, 11.756], [7.323, 8.327, 8.619], [10.942, 12.798, 3.303], [10.8, 6.974, 14.099], [11.541, 10.288, 11.833], [11.498, 9.433, 2.147], [8.258, 0.606, 3.723], [3.347, 4.55, 9.761], [11.688, 4.706, 13.303], [10.111, 6.247, 3.327], [13.759, 0.93, 12.455], [10.419, 13.419, 13.235], [1.275, 13.409, 1.156], [0.551, 7.904, 7.082], [7.479, 12.881, 3.636], [6.071, 2.872, 12.786], [3.64, 5.478, 12.097], [2.053, 11.132, 11.393], [6.163, 7.589, 5.204]], "Sb": [[12.699, 2.02, 8.903], [12.255, 3.173, 6.268], [4.973, 13.098, 14.31], [0.622, 3.395, 9.353], [14.379, 5.123, 13.415], [6.198, 1.667, 2.334], [8.015, 4.532, 11.838], [10.613, 0.711, 2.492], [2.424, 10.436, 8.555], [3.415, 10.109, 0.461], [1.031, 2.838, 12.145], [7.368, 12.988, 8.16], [1.959, 0.871, 7.696], [1.974, 10.39, 3.531], [7.624, 11.238, 5.747], [8.524, 8.277, 6.228], [1.975, 7.699, 4.777], [13.923, 6.055, 2.918], [10.093, 14.279, 7.652], [4.563, 10.727, 4.785], [5.632, 6.151, 8.883], [0.781, 12.584, 5.109], [7.445, 3.926, 8.989], [2.403, 0.411, 10.549], [14.327, 1.915, 3.186], [5.324, 5.784, 1.239], [6.93, 0.641, 14.289], [8.568, 4.327, 4.478], [7.148, 14.257, 10.984], [13.998, 14.25, 7.92], [11.803, 8.866, 8.603], [3.984, 3.852, 14.156], [4.084, 8.525, 6.647], [8.341, 1.529, 6.216], [5.904, 4.964, 5.429], [1.935, 7.457, 12.724]], "Te": [[12.703, 0.539, 5.271], [0.887, 4.224, 1.247], [6.044, 6.675, 11.776], [3.962, 4.644, 3.428], [0.177, 4.079, 5.209], [1.045, 11.167, 14.031], [9.304, 5.432, 7.178], [14.504, 13.511, 10.954], [4.052, 9.433, 12.269], [7.788, 10.197, 12.943], [1.947, 7.445, 9.3], [2.935, 0.335, 14.365], [4.117, 12.848, 10.987], [3.117, 12.826, 6.886], [14.371, 10.429, 7.374], [8.983, 11.616, 1.842], [13.474, 8.882, 10.908], [7.682, 4.017, 1.52], [1.952, 0.371, 3.762], [11.524, 4.652, 10.69], [5.857, 0.282, 6.733], [9.485, 7.499, 10.078], [11.803, 7.98, 4.445], [13.032, 6.388, 7.654], [12.225, 11.699, 13.863], [2.463, 7.458, 0.922], [5.891, 8.877, 2.952], [10.504, 11.679, 9.83], [4.946, 2.334, 10.393], [11.723, 4.438, 2.277], [13.218, 11.604, 2.843], [10.452, 11.924, 5.78], [5.887, 10.405, 9.154], [9.0, 7.524, 1.279], [13.714, 0.202, 0.402], [9.416, 1.239, 10.23], [5.089, 13.12, 2.651], [13.094, 7.97, 0.421], [10.308, 2.509, 13.976]]}}, "structure_relaxed_by_dft": {"cubic_cell_side_angstrom": 14.662, "positions_angstrom": {"Ge": [[11.165, 0.968, 12.502], [9.142, 13.938, 0.736], [9.231, 8.63, 12.45], [13.923, 5.804, 10.158], [8.731, 12.622, 11.689], [7.302, 8.073, 8.307], [11.073, 12.854, 3.399], [10.907, 7.195, 14.038], [11.152, 10.148, 11.9], [11.597, 9.561, 2.062], [8.296, 0.511, 3.73], [3.391, 4.751, 9.555], [11.629, 4.804, 13.395], [10.218, 6.404, 3.532], [13.654, 0.926, 12.485], [10.316, 13.467, 13.34], [1.211, 13.457, 1.035], [0.667, 7.566, 6.893], [7.529, 12.779, 3.769], [5.895, 2.708, 12.675], [3.768, 5.618, 11.955], [2.27, 11.257, 11.389], [6.168, 7.422, 4.933]], "Sb": [[12.829, 1.905, 9.013], [12.406, 2.902, 6.312], [5.131, 13.113, 14.439], [0.63, 3.445, 9.385], [14.272, 5.089, 13.418], [6.162, 1.647, 2.529], [7.817, 4.526, 11.885], [10.642, 0.709, 2.469], [2.451, 10.374, 8.52], [3.206, 10.257, 0.67], [0.862, 2.807, 12.202], [7.284, 13.37, 8.371], [2.007, 0.758, 7.934], [1.981, 10.392, 3.455], [7.398, 11.244, 6.043], [8.411, 8.512, 5.871], [2.195, 7.358, 4.427], [13.976, 6.362, 2.81], [10.042, 14.295, 7.66], [4.636, 10.518, 4.629], [5.727, 5.761, 8.166], [1.203, 12.849, 4.968], [7.566, 3.725, 9.052], [2.531, 0.394, 10.804], [14.646, 2.057, 3.394], [5.043, 5.71, 1.204], [6.996, 0.7, 14.555], [8.918, 4.394, 5.051], [7.238, 0.052, 10.994], [14.109, 14.112, 8.218], [11.788, 8.898, 8.483], [3.807, 3.86, 13.941], [4.132, 8.306, 6.477], [8.439, 1.579, 6.136], [6.072, 4.767, 5.383], [1.948, 7.563, 12.527]], "Te": [[13.083, 0.323, 5.232], [0.905, 4.413, 1.213], [6.153, 6.776, 12.161], [3.387, 4.716, 3.382], [0.358, 3.9, 5.597], [0.902, 11.235, 14.029], [9.781, 4.968, 7.706], [14.4, 13.444, 11.105], [4.058, 9.444, 12.253], [7.479, 10.674, 12.884], [1.955, 7.403, 9.254], [3.042, 0.333, 14.38], [4.392, 12.914, 10.979], [3.287, 12.791, 6.968], [14.626, 10.147, 7.021], [9.064, 11.553, 1.981], [13.253, 8.95, 10.875], [7.42, 4.133, 1.903], [2.353, 0.542, 3.763], [11.499, 4.67, 10.758], [5.849, 0.564, 6.747], [9.408, 7.643, 9.892], [11.944, 8.262, 4.442], [13.008, 6.347, 7.575], [12.066, 11.635, 13.839], [2.322, 7.556, 0.818], [5.84, 8.781, 2.694], [10.476, 11.76, 9.91], [4.722, 2.333, 10.258], [11.874, 4.558, 2.521], [13.306, 11.659, 2.768], [10.405, 12.0, 5.86], [5.801, 10.144, 8.779], [9.144, 7.467, 1.314], [13.695, 0.263, 0.373], [9.675, 1.49, 10.364], [5.123, 13.023, 2.729], [13.304, 8.061, 0.464], [10.214, 2.683, 14.246]]}}, "run_times": ["melt and quench on a learned NEP in LAMMPS, and an anneal on PET-MAD-S 1.6, 6 runs (97 to 102 atoms): 704 to 1,115 s each on 4 vCPUs (AMD EPYC, Intel Xeon).", "r²SCAN+rVV10 relaxation in VASP, 6 runs (97 to 102 atoms): 631 to 1,712 s each on 16 vCPUs (AMD EPYC, Intel Xeon).", "a step, with no result, 4 runs: 82 to 9,772 s each on 16 vCPUs (AMD EPYC).", "r²SCAN+rVV10 elastic constants in VASP, 6 runs (97 to 102 atoms): 834 to 1,940 s each on 16 vCPUs (AMD EPYC, Intel Xeon).", "HSE06 levels in VASP, 4 runs (97 to 102 atoms): 213 to 453 s each on 16 vCPUs (AMD EPYC, Intel Xeon).", "r²SCAN optical spectrum in VASP, 4 runs (97 to 102 atoms): 479 to 791 s each on 16 vCPUs (AMD EPYC, Intel Xeon)."]}